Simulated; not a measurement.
{"formula": "La2H4S", "space_group": "R-3m", "property": "lattice thermal conductivity", "of": {"temperature_K": 300}, "method": {"name": "the phonons' Boltzmann equation with three-phonon, four-phonon and isotope scattering, and wave-like tunnelling between branches, on forces from r²SCAN", "program": "The DFT code, phono3py 4.13 and FourPhonon 1.3, with our own scripts for the force constants", "known_error": "In our test of r²SCAN near 300 K on 44 crystals that are bonded in three dimensions, it lay typically 13% above single crystals' measured values and 50% above polycrystals', and one in ten was off by a factor of 2. None of those was a metal or a magnet, or held hydrogen."}, "notes": ["The conductivity is a mean over directions, for the perfect lattice as it is at 0 K, whether or not that survives to this temperature.", "The force constants were fitted to the forces in 114 randomly displaced supercells, with Born charges found by perturbation theory with r²SCAN.", "The strongest bonds set the cubic forces' share, which says little of a loosely held atom.", "The carriers' medians are weighted by the heat that each mode carries, and that of the free path needn't be the product of the other two. These medians follow whichever modes still carry the heat, so more scattering can raise them.", "Branches are counted from the lowest at each wavevector.", "The phonons' mesh has 1,521 wavevectors, and a listed mode's share of the heat is that of all its equivalent wavevectors together. The modes nearest Γ also stand for the longer waves that the mesh misses, so their shares, and those of the lowest frequencies, depend on the mesh.", "Tunnelling between branches is in the conductivity, and is left out of the shares of the heat and of the medians.", "The grains' walls are taken to scatter every phonon. The values by axis within one grain include tunnelling.", "The crystal is taken as perfectly ordered, and any mixing of its elements on one kind of site, as in a solid solution, would usually lower the conductivity, and greatly if their masses differ widely.", "Hydrogen's zero-point motion is large, and its effect on the force constants is left out. In our test, r²SCAN gave LiH 1.5 times its measured conductivity, and NaH 3 times a pressed pellet's.", "Wavevectors q are in the reciprocal axes of the conventional cell.", "The remaining notes are on the crystal's structure and ground state.", "The gap in r²SCAN is typically 20 to 30% too narrow, by our tests."], "structure": {"cell": {"a": 4.017, "c": 22.106}, "sites": [["La", "6c", 0, 0, 0.2457], ["H", "6c", 0, 0, 0.1359], ["H", "6c", 0, 0, 0.431], ["S", "3a", 0, 0, 0]], "relaxed_in": "r²SCAN", "starting_structure": "a calculated one from the Alexandria database"}, "values": {"conductivity_W_per_m_K": 16, "conductivity_by_axis_W_per_m_K": {"a": 18, "b": 18, "c": 11}, "isotopically_pure_conductivity_W_per_m_K": 16, "conductivity_in_100_nm_grains_W_per_m_K": 9.7, "conductivity_by_axis_within_one_100_nm_grain_W_per_m_K": {"a": 12, "b": 12, "c": 5.4}, "frequency_below_which_heat_is_carried_in_100_nm_grains_cm-1": {"50%": 103, "90%": 163}, "percent_of_heat_by_the_lowest_three_branches_in_100_nm_grains": 53, "lattice_thermal_diffusivity_mm2_per_s": 9.6, "isochoric_heat_capacity_MJ_per_m3_K": 1.64, "heat_carriers": {"median_free_path_nm": 43, "median_speed_km_per_s": 2.7, "median_lifetime_ps": 16, "percent_of_heat_capacity_that_carries_half_the_heat": 4.1}, "frequency_below_which_heat_is_carried_cm-1": {"50%": 85, "90%": 153}, "percent_of_heat_by_frequency_cm-1": {"0 to 40": 14, "40 to 60": 16, "60 to 80": 15, "80 to 100": 15, "100 to 120": 15, "120 to 140": 11, "140 to 160": 7, "160 to 180": 4, "over 180": 4}, "percent_of_heat_by_branch": {"1": 16, "2": 24, "3": 23, "4": 14, "5": 10, "6": 9, "7 to 21": 4}, "modes_that_carry_the_most_heat": [{"branch": 3, "at": "q = (1/13, 0, 0)", "equivalent_wavevectors": 6, "frequency_cm-1": 42, "speed_km_per_s": 5.5, "lifetime_ps": 46, "percent_of_heat": 2.9}, {"branch": 3, "at": "q = (0, 0, 1/3)", "equivalent_wavevectors": 2, "frequency_cm-1": 26, "speed_km_per_s": 5.2, "lifetime_ps": 220, "percent_of_heat": 2.6}, {"branch": 3, "at": "q = (0, 1/13, 1/3)", "equivalent_wavevectors": 6, "frequency_cm-1": 46, "speed_km_per_s": 5.1, "lifetime_ps": 55, "percent_of_heat": 2.4}, {"branch": 2, "at": "q = (1/13, 0, 0)", "equivalent_wavevectors": 6, "frequency_cm-1": 25, "speed_km_per_s": 3.3, "lifetime_ps": 92, "percent_of_heat": 2.0}, {"branch": 2, "at": "q = (1/13, 0, 1/3)", "equivalent_wavevectors": 6, "frequency_cm-1": 29, "speed_km_per_s": 3.4, "lifetime_ps": 100, "percent_of_heat": 1.9}, {"branch": 3, "at": "q = (1/13, 1/13, 1/3)", "equivalent_wavevectors": 12, "frequency_cm-1": 72, "speed_km_per_s": 5.0, "lifetime_ps": 23, "percent_of_heat": 1.5}, {"branch": 1, "at": "q = (1/13, 0, 1/3)", "equivalent_wavevectors": 6, "frequency_cm-1": 28, "speed_km_per_s": 3.1, "lifetime_ps": 94, "percent_of_heat": 1.5}, {"branch": 2, "at": "q = (0, 1/13, 1/3)", "equivalent_wavevectors": 6, "frequency_cm-1": 29, "speed_km_per_s": 3.4, "lifetime_ps": 70, "percent_of_heat": 1.3}], "heat_capacity_weighted_anharmonic_linewidth_percent_of_frequency": 1.3, "cubic_forces_at_classical_thermal_displacements_percent_of_harmonic": 17, "four_phonon_percent_of_heat_carrying_phonons_scattering": 4, "tunnelling_percent_of_conductivity": 1}, "ground_state": {"method": "r²SCAN", "program": "dft", "energy_above_hull_meV_per_atom": 0, "magnetic_order": "none"}, "notes_on_the_results": {"notes": ["The conductivity would be 5% higher without four-phonon scattering, and 4% lower in the relaxation-time approximation.", "Our own correction for the longest sound waves, which phono3py's mesh samples poorly, gives 8% of the conductivity.", "By the fitted force constants, the lowest optical mode at Γ is 84 cm⁻¹, moving the atoms mostly perpendicular to c, with 99% of its kinetic energy on La; and the lowest mode of the waves that double the cell, at q = (0, 0, 3/2), is 49 cm⁻¹, moving the atoms mostly perpendicular to c, with 87% of its kinetic energy on La and 12% on S. A mode can be low because its atoms are heavy, so these shares needn't show which atom is held most loosely.", "A separate calculation of its harmonic spectrum, by frozen waves, found no imaginary mode at its own wavevectors."]}, "run_times": {"this_property": ["Drawing of randomly displaced supercells: 1 s on 4 vCPUs (AMD EPYC).", "r²SCAN single point, 96 runs: from 5 s (21 atoms, 16 k-points) to 16 s (35 atoms, 12 k-points) on 4 vCPUs (AMD EPYC), summing to 16 min.", "r²SCAN single point, 22 runs: from 5 s (35 atoms, 18 k-points) to 17 s (35 atoms, 36 k-points) on 16 vCPUs, summing to 3.2 min.", "r²SCAN DFPT permittivity and Born charges with their ground state (7 atoms, 196 k-points, further k-points of its own for the field's response): 6 s on 16 vCPUs (Intel Xeon).", "phono3py and FourPhonon, phonon Boltzmann transport with three-phonon scattering and randomly sampled four-phonon processes, after a fit of force constants to given forces (7 atoms, 1,521 three-phonon q-points): 2.9 min on 16 vCPUs (Intel Xeon).", "Together these used 2.7 vCPU-hours."]}}